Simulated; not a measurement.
{"formula": "CaCO3", "space_group": "C2/c", "property": "orbital make-up of the electronic states", "method": {"name": "r²SCAN, with Löwdin's projections of the states", "program": "our DFT code", "known_error": "In our tests on 61 crystals, our DFT code and VASP agreed within 0.05 eV on a centre and 1 point on a share nine times in ten, but another choice of orbitals often changes a share by 10 to 60% of itself, and typically moves a centre by 0.1 eV, or by 0.3 for an early metal's d and 0.7 for a metal's p."}, "notes": ["Our DFT code projects the states on free atoms' orbitals, made orthogonal by Löwdin's method, and our own script averages over energy, so counts and shares are approximate.", "A shell's centre is the mean energy of the middle 80% of its filled states, over all its element's atoms, and its marks are the means around their 10% and 90% points. Its count includes its share of the bonds, so a formally empty shell has one too.", "What a shell has below the lowest energy that is counted, as in the 2s bands of N, O and F, is left out, so its count can be short.", "Energies are from the valence-band top, and states are counted down to −12 eV. A shell may have gaps between its marks, so its centre is a mean and needn't be a level. Weight in a distant band can pull a mark far out, and the centre too.", "The shares of the highest filled and the lowest empty state are means over any states that are degenerate with them. Those within 0.3 eV can differ, since a flatter band nearby can outweigh that state.", "The rest of the states lies in shells that aren't named, such as most elements' outer s, or in no orbital, as between the atoms. Most metals' empty p shells aren't projected on, so their neighbours' counts and shares take in part of that weight.", "The empty d shell of Ca is projected on for the shares, and not for the counts.", "The d shell of Ca is wide enough to take in part of the neighbours' states, so its weight in the filled states can be too high.", "The remaining notes are on the crystal's structure and ground state.", "The gap in r²SCAN is typically 20 to 30% too narrow, by our tests."], "values": {"filled_shells": {"C 2p": {"electrons_per_atom": 1.4, "centre_eV": -5.84, "lower_mark_eV": -6.4, "upper_mark_eV": -5.3}, "O 2p": {"electrons_per_atom": 4.9, "centre_eV": -3.0, "lower_mark_eV": -6.8, "upper_mark_eV": -0.6}}, "shares_within_0.3_eV_of_the_valence_band_top_percent": {"O 2p": 97, "Ca 3d": 3, "the rest": 1}, "shares_within_0.3_eV_of_the_conduction_band_bottom_percent": {"C 2p": 44, "O 2p": 24, "Ca 3d": 22, "the rest": 10}, "shares_of_the_highest_filled_state_percent": {"O 2p": 98, "Ca 3d": 2, "the rest": 1}, "shares_of_the_lowest_empty_state_percent": {"C 2p": 41, "Ca 3d": 23, "O 2p": 21, "the rest": 15}}, "structure": {"cell": {"a": 12.323, "b": 7.181, "c": 9.389, "beta": 115.38}, "sites": [["Ca", "4c", 0.25, 0.25, 0], ["Ca", "8f", 0.0745, 0.2276, 0.4989], ["C", "4e", 0, 0.549, 0.25], ["C", "8f", 0.1907, 0.1026, 0.2658], ["O", "4e", 0, 0.37, 0.25], ["O", "8f", 0.0452, 0.3643, 0.8831], ["O", "8f", 0.1003, 0.0555, 0.1386], ["O", "8f", 0.1984, 0.0601, 0.4032], ["O", "8f", 0.2237, 0.3047, 0.7437]], "relaxed_in": "r²SCAN", "starting_structure": "a calculated one from the Materials Project"}, "ground_state": {"method": "r²SCAN", "program": "our DFT code", "energy_above_hull_meV_per_atom": 7, "magnetic_order": "none"}, "notes_on_the_results": {"notes": ["The remaining notes are on the crystal's structure and ground state.", "The crystal lies 7 meV per atom above another structure of this formula, a measured one (COD 9000965) in space group R-3c."]}, "run_times": {"this_property": ["Our DFT code, r²SCAN single point with density of states, 2 runs (30 atoms, 48 k-points, 567-point k-mesh for the density of states): 50 to 57 s each on 16 vCPUs (AMD EPYC).", "Of these, the runs added for the analysis of the shells (methods run: r²SCAN) used 15 vCPU-minutes.", "Of these, the runs added for the analysis of the band edges (methods run: r²SCAN) used 13 vCPU-minutes.", "A calculation may also rest on runs that weren't added for it."]}}